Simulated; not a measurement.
{"formula": "La2HfZrP4", "space_group": "P2/m", "property": "electric field gradients and quadrupole couplings", "method": {"name": "r²SCAN", "program": "dft", "known_error": "In our tests on 74 crystals, 83 quadrupole couplings of various elements lay typically 10% from the measured ones, and within 25% four times in five, though small ones can be far off."}, "notes": ["The gradients are for atoms at rest. Vzz is the tensor's principal value of largest size. A coupling is the size of eQVzz/h, for the isotope's tabulated quadrupole moment Q (Stone, IAEA, INDC(NDS)-0833, 2021). A site's number counts its element's sites in the structure's order.", "Spin–orbit coupling is left out, which can move the gradients at and beside Hf. In our tests it moved some heavy elements' by next to nothing, and Bi's in Bi₂Se₃ by over half."], "caution": "Some of these results are doubtful; see the notes after them.", "structure": {"cell": {"a": 6.822, "b": 3.938, "c": 7.01, "beta": 108.93}, "sites": [["La", "1a", 0, 0, 0], ["La", "1e", 0.5, 0.5, 0], ["Hf", "1f", 0, 0.5, 0.5], ["Zr", "1g", 0.5, 0, 0.5], ["P", "2m", 0.2364, 0, 0.716], ["P", "2n", 0.2587, 0.5, 0.2828]], "relaxed_in": "r²SCAN", "starting_structure": "a calculated one from the Alexandria database"}, "values": {"sites": {"La1": {"Vzz_1e21_V_per_m2": -1.41, "asymmetry": 0.06, "Vzz_axis": "at 48° to its shortest bond (to P)", "isotope": "139La", "quadrupole_coupling_size_MHz": 7.02, "highest_NQR_line_MHz": 1.5}, "La2": {"Vzz_1e21_V_per_m2": -1.45, "asymmetry": 0.03, "Vzz_axis": "at 45° to its shortest bond (to P)", "isotope": "139La", "quadrupole_coupling_size_MHz": 7.23, "highest_NQR_line_MHz": 1.55}, "Hf": {"Vzz_1e21_V_per_m2": -3.8, "asymmetry": 0.02, "isotope": "177Hf", "quadrupole_coupling_size_MHz": 309, "highest_NQR_line_MHz": 66.3}, "Zr": {"Vzz_1e21_V_per_m2": -1.82, "asymmetry": 0.02, "isotope": "91Zr", "quadrupole_coupling_size_MHz": 7.72, "highest_NQR_line_MHz": 2.32}, "P1": {"Vzz_1e21_V_per_m2": -0.36, "asymmetry": 0.64}, "P2": {"Vzz_1e21_V_per_m2": -0.3, "asymmetry": 0.74}}}, "ground_state": {"method": "r²SCAN", "program": "dft", "energy_above_hull_meV_per_atom": 31, "magnetic_order": "none"}, "notes_on_the_results": {"notes": ["At Hf, Zr, P1 and P2, a coarser mesh of k-points may change the gradient by up to a quarter, or by 0.04 × 10²¹ V/m² where it is small."]}, "run_times": {"this_property": ["r²SCAN single point with electric field gradients, 2 runs (8 atoms): 17 s (1,008 k-points) and 29 s (2,200 k-points) on 16 vCPUs (AMD EPYC)."]}}